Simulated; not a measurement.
{"material": "amorphous Tm₀.₇Al₀.₃O₀.₉₁N₀.₃₉ on Si", "family": "amorphous insulators on silicon, germanium and other cubic channels", "design": {"channel": "Si", "host": "Tm", "guest": "Al", "share": 0.3, "nitrogen": 0.3}, "what": "one periodic stack of amorphous Tm₀.₇Al₀.₃O₀.₉₁N₀.₃₉ and Si(001), with two interfaces", "formula": "Al16Tm37N25O58Si88", "method": "A stack is periodic, with two abrupt interfaces on Si(001), and has no native oxide, interlayer, hydrogen or fixed charge. The insulator has just enough extra anions to take the electrons of the faces' cut bonds. The insulator was melted and quenched between the faces by the learned potential PET-MAD, with every mass set to 25 u, under restraints that keep the channel whole, its back bonds free of anions, the anions apart and the film unpolarised. Then r²SCAN relaxed it for up to about eight steps at one k-point, with the channel's inner planes held, and lined up the two sides by the potentials at their atoms. The insulator's edges are medians over 6 cells of the glass alone, which PET-MAD quenched and r²SCAN relaxed. They are from PBE0 with 1/ε∞ of exact exchange, in one snapshot of PET-MAD's zero-point and 300 K vibrations. The channel's edges are HSE06's at r²SCAN's lattice, with the valence edge raised as spin–orbit coupling raises r²SCAN's. The code is our DFT code, but for the channel's lattice and spin–orbit shift and the glass's ε∞, which are VASP's.", "check_against_measurements": {"summary": "This method failed its check, against internal photoemission from one group on 12 channels and photoemission from seven groups on silicon. Between channels, a change in the insulator's conduction edge over the channel's valence edge was 0.68 eV off (root mean square), where 0.5 was allowed and predicting no change gives 0.70. A change of insulator was 0.69 eV off for electrons, against 0.64, and 0.87 for holes, against 0.92. Without silica, both were about twice as far off as predicting no change. Against internal photoemission, the conduction edges of insulators other than silica lay 0.5 eV too low on silicon, on average, and 0.5 eV too high on germanium. Barriers for holes were 0.7 eV too high on average, and Al₂O₃'s and HfO₂'s on silicon 0.9 to 2.3 eV too high. Nine of the alloy channels weren't compared, SiGe among them. The channel's gap, which the barrier for electrons subtracts, is unchecked, as are the density, the permittivity and the bonds.", "properties": {}}, "known_limit": "Where our DFT code holds a lanthanide's 4f shell in the core, it uses pslibrary's PAW files with an added f projector. That projector was set by agreement with VASP, so a repeat in VASP isn't wholly independent.", "caveats": ["The potential feels no long-range field, and it sets where the ions near the interface end up, and so the interface's dipole. Melting eight pairs again in r²SCAN moved their mean barriers by up to 0.7 eV, and the standard errors leave that out.", "A stack has a gap if r²SCAN gives it over 0.3 eV at its one k-point. The others are averaged in, and the mean is unsound if they are the majority.", "The learned potential treated Tm as Lu. DFT has Tm with its 4f shell in the core, so the edges leave out any 4f levels.", "By our own rule, a cell is partly crystallised if its cations' strongest Bragg peak is over half a perfect crystal's. Glassy ones have 0.15 to 0.4 of it, and some lie between.", "The hybrid's gaps of these glasses can miss those of real films by about 2 eV either way. Silica's is 9.9 eV against a measured 8.9 (Afanas'ev and Stesmans, 2000)."], "this_stack": {"electron_barrier_ev": 1.705, "hole_barrier_ev": 1.38, "r2scan_gap_at_one_k_point_ev": 0.405}, "mean_of_all_stacks": {"electron_barrier_ev": 1.471, "hole_barrier_ev": 1.612, "percent_with_a_gap": 70.0}, "partly_crystallised": false, "strongest_bragg_peak_of_the_cations": 0.215, "mean_atom_of_the_channel_faces": {"bonds_to_insulator_anions": 1.938, "bonds_to_insulator_cations": 0.062, "bonds_along_the_face": 0.125, "share_with_under_four_bonds": 0.0}, "largest_force_left_ev_angstrom": 1.499, "quench_ps": 13.8, "structure_from_learned_potential": {"lattice_angstrom": [[10.88, 0.0, 0.0], [0.0, 10.88, 0.0], [0.0, 0.0, 30.735]], "sites_fractional": [["Si", 0.96, 0.9459, 0.4443], ["Si", 0.272, 0.275, 0.4444], ["Si", 0.0117, 0.5191, 0.4384], ["Si", 0.2257, 0.7253, 0.4436], ["Si", 0.5265, 0.0115, 0.4412], ["Si", 0.7033, 0.2364, 0.4568], ["Si", 0.4728, 0.4861, 0.442], ["Si", 0.7785, 0.7986, 0.4422], ["Si", 0.1249, 0.3725, 0.3982], ["Si", 0.3787, 0.1269, 0.4008], ["Si", 0.1206, 0.8724, 0.3992], ["Si", 0.3711, 0.6275, 0.397], ["Si", 0.6166, 0.3679, 0.4009], ["Si", 0.8699, 0.131, 0.4088], ["Si", 0.6335, 0.8825, 0.3932], ["Si", 0.8672, 0.631, 0.3968], ["Si", 0.9958, 0.2436, 0.3572], ["Si", 0.2488, 0.0017, 0.3564], ["Si", 0.9998, 0.75, 0.3531], ["Si", 0.2488, 0.4993, 0.3535], ["Si", 0.4975, 0.2486, 0.3538], ["Si", 0.7601, 0.0117, 0.3544], ["Si", 0.5022, 0.7506, 0.3542], ["Si", 0.7436, 0.4963, 0.3557], ["Si", 0.125, 0.125, 0.3097], ["Si", 0.375, 0.375, 0.3097], ["Si", 0.125, 0.625, 0.3097], ["Si", 0.375, 0.875, 0.3097], ["Si", 0.625, 0.125, 0.3097], ["Si", 0.875, 0.375, 0.3097], ["Si", 0.625, 0.625, 0.3097], ["Si", 0.875, 0.875, 0.3097], ["Si", 0.0, 0.0, 0.2655], ["Si", 0.25, 0.25, 0.2655], ["Si", 0.0, 0.5, 0.2655], ["Si", 0.25, 0.75, 0.2655], ["Si", 0.5, 0.0, 0.2655], ["Si", 0.75, 0.25, 0.2655], ["Si", 0.5, 0.5, 0.2655], ["Si", 0.75, 0.75, 0.2655], ["Si", 0.125, 0.375, 0.2212], ["Si", 0.375, 0.125, 0.2212], ["Si", 0.125, 0.875, 0.2212], ["Si", 0.375, 0.625, 0.2212], ["Si", 0.625, 0.375, 0.2212], ["Si", 0.875, 0.125, 0.2212], ["Si", 0.625, 0.875, 0.2212], ["Si", 0.875, 0.625, 0.2212], ["Si", 0.0, 0.25, 0.177], ["Si", 0.25, 0.0, 0.177], ["Si", 0.0, 0.75, 0.177], ["Si", 0.25, 0.5, 0.177], ["Si", 0.5, 0.25, 0.177], ["Si", 0.75, 0.0, 0.177], ["Si", 0.5, 0.75, 0.177], ["Si", 0.75, 0.5, 0.177], ["Si", 0.125, 0.125, 0.1327], ["Si", 0.375, 0.375, 0.1327], ["Si", 0.125, 0.625, 0.1327], ["Si", 0.375, 0.875, 0.1327], ["Si", 0.625, 0.125, 0.1327], ["Si", 0.875, 0.375, 0.1327], ["Si", 0.625, 0.625, 0.1327], ["Si", 0.875, 0.875, 0.1327], ["Si", 0.9991, 0.0001, 0.0861], ["Si", 0.2523, 0.2465, 0.0864], ["Si", 0.9979, 0.5027, 0.0881], ["Si", 0.2436, 0.7521, 0.0909], ["Si", 0.4968, 0.005, 0.0873], ["Si", 0.7551, 0.2451, 0.0882], ["Si", 0.5016, 0.4965, 0.0895], ["Si", 0.7508, 0.7517, 0.0874], ["Si", 0.1184, 0.3692, 0.0454], ["Si", 0.3796, 0.1278, 0.038], ["Si", 0.1269, 0.8751, 0.0429], ["Si", 0.3569, 0.6106, 0.0515], ["Si", 0.6304, 0.373, 0.0461], ["Si", 0.8757, 0.1212, 0.0392], ["Si", 0.6221, 0.8768, 0.0439], ["Si", 0.8772, 0.6323, 0.0412], ["Si", 0.9764, 0.2775, 0.9977], ["Si", 0.2727, 0.9739, 0.998], ["Si", 0.0335, 0.7291, 0.9963], ["Si", 0.2284, 0.5012, 0.0011], ["Si", 0.5365, 0.2359, 0.9979], ["Si", 0.732, 0.0133, 0.9948], ["Si", 0.4592, 0.757, 0.0136], ["Si", 0.7663, 0.4829, 0.0016], ["O", 0.7727, 0.6688, 0.633], ["O", 0.1622, 0.5448, 0.5423], ["O", 0.2819, 0.6864, 0.9173], ["O", 0.3711, 0.8598, 0.9885], ["Tm", 0.4952, 0.0051, 0.6984], ["N", 0.067, 0.017, 0.5859], ["Al", 0.4206, 0.1975, 0.8409], ["O", 0.2718, 0.306, 0.6917], ["O", 0.638, 0.1273, 0.978], ["O", 0.2178, 0.0091, 0.9499], ["N", 0.3367, 0.8463, 0.8497], ["Tm", 0.1629, 0.1665, 0.9074], ["O", 0.5259, 0.6198, 0.5712], ["O", 0.4663, 0.0602, 0.811], ["O", 0.0949, 0.3131, 0.5646], ["O", 0.5734, 0.8891, 0.6474], ["O", 0.775, 0.5586, 0.5479], ["O", 0.9462, 0.4819, 0.4842], ["Tm", 0.4694, 0.7562, 0.5122], ["Tm", 0.5199, 0.0176, 0.5996], ["O", 0.3197, 0.7641, 0.5792], ["Tm", 0.1711, 0.3746, 0.8204], ["O", 0.4977, 0.5774, 0.8861], ["O", 0.4896, 0.5995, 0.7837], ["O", 0.025, 0.9394, 0.4934], ["N", 0.3381, 0.0896, 0.7316], ["O", 0.7767, 0.9359, 0.9518], ["N", 0.5358, 0.3372, 0.7268], ["O", 0.8685, 0.3791, 0.9885], ["Tm", 0.0834, 0.6876, 0.7875], ["Al", 0.179, 0.7605, 0.7061], ["O", 0.2893, 0.2637, 0.8705], ["Tm", 0.9482, 0.9248, 0.7285], ["O", 0.2579, 0.5092, 0.8605], ["Tm", 0.8692, 0.4676, 0.762], ["Al", 0.9626, 0.6831, 0.8975], ["O", 0.1134, 0.9201, 0.7765], ["Al", 0.4312, 0.6972, 0.7372], ["O", 0.5346, 0.1586, 0.6516], ["N", 0.5989, 0.4067, 0.6352], ["Tm", 0.5027, 0.947, 0.8705], ["Al", 0.9137, 0.2431, 0.7108], ["O", 0.0222, 0.7354, 0.7216], ["N", 0.8439, 0.8723, 0.5736], ["Tm", 0.5654, 0.4179, 0.793], ["O", 0.0221, 0.2583, 0.9468], ["Tm", 0.2124, 0.9044, 0.6119], ["N", 0.8801, 0.1191, 0.5271], ["Tm", 0.1993, 0.1076, 0.6851], ["N", 0.0579, 0.4967, 0.7844], ["Tm", 0.6414, 0.205, 0.9043], ["N", 0.2711, 0.7234, 0.7563], ["Al", 0.2032, 0.6987, 0.543], ["O", 0.5353, 0.3204, 0.8537], ["Tm", 0.6009, 0.4389, 0.5629], ["O", 0.4645, 0.911, 0.4717], ["Tm", 0.9754, 0.4687, 0.5574], ["O", 0.0757, 0.7695, 0.5695], ["N", 0.6318, 0.1002, 0.4675], ["N", 0.8155, 0.2689, 0.7635], ["O", 0.0352, 0.2735, 0.8604], ["Tm", 0.9494, 0.7451, 0.6293], ["N", 0.0171, 0.5261, 0.9033], ["Tm", 0.2647, 0.3825, 0.542], ["O", 0.7156, 0.5435, 0.957], ["Al", 0.6692, 0.2376, 0.6309], ["O", 0.3658, 0.3896, 0.4623], ["Tm", 0.6735, 0.6951, 0.7848], ["Al", 0.1832, 0.5471, 0.9131], ["O", 0.8192, 0.3507, 0.5871], ["O", 0.7998, 0.7058, 0.8998], ["O", 0.974, 0.3915, 0.6966], ["Tm", 0.6975, 0.7451, 0.9584], ["Tm", 0.8202, 0.4587, 0.6519], ["O", 0.3547, 0.3027, 0.7921], ["Tm", 0.6768, 0.7565, 0.6862], ["N", 0.4896, 0.6271, 0.6869], ["O", 0.8949, 0.0, 0.813], ["N", 0.2763, 0.7461, 0.4935], ["N", 0.7036, 0.0725, 0.858], ["Al", 0.6818, 0.2382, 0.7232], ["O", 0.5542, 0.8158, 0.919], ["Al", 0.9928, 0.8996, 0.5487], ["Tm", 0.1882, 0.8583, 0.899], ["Tm", 0.7511, 0.5437, 0.4817], ["O", 0.0156, 0.7745, 0.9454], ["O", 0.2884, 0.4585, 0.6187], ["N", 0.7321, 0.5236, 0.8132], ["Tm", 0.3898, 0.6275, 0.6249], ["O", 0.4373, 0.3224, 0.5667], ["Tm", 0.0694, 0.145, 0.5316], ["Al", 0.7801, 0.2379, 0.5466], ["O", 0.4578, 0.1197, 0.8941], ["Al", 0.5815, 0.4829, 0.6927], ["O", 0.1652, 0.906, 0.6799], ["O", 0.572, 0.8838, 0.5532], ["Al", 0.0398, 0.9399, 0.826], ["N", 0.7977, 0.3305, 0.8888], ["O", 0.5093, 0.6623, 0.9756], ["O", 0.206, 0.6646, 0.661], ["Tm", 0.8535, 0.2004, 0.8316], ["O", 0.774, 0.8351, 0.7481], ["N", 0.2639, 0.4449, 0.9518], ["Tm", 0.3636, 0.6565, 0.8335], ["O", 0.1295, 0.6152, 0.9911], ["N", 0.7204, 0.7608, 0.4914], ["O", 0.3298, 0.052, 0.628], ["Al", 0.446, 0.6935, 0.9236], ["Al", 0.3783, 0.2558, 0.737], ["O", 0.1159, 0.0238, 0.8666], ["O", 0.5162, 0.3117, 0.9531], ["O", 0.9914, 0.5406, 0.624], ["Tm", 0.8716, 0.041, 0.614], ["Tm", 0.7012, 0.7302, 0.5703], ["O", 0.1131, 0.6246, 0.4464], ["Tm", 0.4035, 0.398, 0.9056], ["O", 0.0111, 0.1157, 0.7084], ["N", 0.5123, 0.8475, 0.7478], ["N", 0.0199, 0.7889, 0.8544], ["Tm", 0.3238, 0.9321, 0.7807], ["O", 0.2159, 0.2314, 0.4908], ["O", 0.8767, 0.8994, 0.6645], ["N", 0.7834, 0.2392, 0.673], ["O", 0.6412, 0.0849, 0.731], ["N", 0.7139, 0.3336, 0.5006], ["Tm", 0.6568, 0.982, 0.7869], ["Tm", 0.8027, 0.9045, 0.8728], ["Tm", 0.7181, 0.5144, 0.8829], ["Tm", 0.7268, 0.9824, 0.5213], ["O", 0.5396, 0.5539, 0.4833], ["N", 0.6856, 0.1302, 0.5829], ["Tm", 0.1417, 0.4754, 0.6666], ["Al", 0.9572, 0.3662, 0.9029], ["O", 0.6576, 0.8303, 0.8342], ["Tm", 0.4136, 0.3108, 0.6362], ["N", 0.7307, 0.5486, 0.714]]}, "structure_after_r2scan": {"lattice_angstrom": [[10.88, 0.0, 0.0], [0.0, 10.88, 0.0], [0.0, 0.0, 30.735]], "sites_fractional": [["Si", 0.9585, 0.9403, 0.4436], ["Si", 0.2741, 0.2771, 0.4447], ["Si", 0.012, 0.5208, 0.4389], ["Si", 0.2275, 0.7241, 0.4453], ["Si", 0.5255, 0.0157, 0.4392], ["Si", 0.7147, 0.2349, 0.4657], ["Si", 0.4771, 0.4844, 0.4427], ["Si", 0.7765, 0.7972, 0.4413], ["Si", 0.1255, 0.3739, 0.3994], ["Si", 0.3769, 0.1299, 0.4004], ["Si", 0.1248, 0.8725, 0.3994], ["Si", 0.3729, 0.6259, 0.3971], ["Si", 0.6281, 0.3685, 0.4009], ["Si", 0.8775, 0.1185, 0.4049], ["Si", 0.6335, 0.8821, 0.3925], ["Si", 0.8696, 0.6328, 0.3967], ["Si", 0.9981, 0.2463, 0.3569], ["Si", 0.2499, 0.0028, 0.356], ["Si", 0.0016, 0.7517, 0.3533], ["Si", 0.2489, 0.4988, 0.3538], ["Si", 0.5012, 0.2504, 0.3548], ["Si", 0.7577, 0.0093, 0.3529], ["Si", 0.5018, 0.7507, 0.354], ["Si", 0.7468, 0.4991, 0.3551], ["Si", 0.125, 0.125, 0.3097], ["Si", 0.375, 0.375, 0.3097], ["Si", 0.125, 0.625, 0.3097], ["Si", 0.375, 0.875, 0.3097], ["Si", 0.625, 0.125, 0.3097], ["Si", 0.875, 0.375, 0.3097], ["Si", 0.625, 0.625, 0.3097], ["Si", 0.875, 0.875, 0.3097], ["Si", 0.0, 0.0, 0.2655], ["Si", 0.25, 0.25, 0.2655], ["Si", 0.0, 0.5, 0.2655], ["Si", 0.25, 0.75, 0.2655], ["Si", 0.5, 0.0, 0.2655], ["Si", 0.75, 0.25, 0.2655], ["Si", 0.5, 0.5, 0.2655], ["Si", 0.75, 0.75, 0.2655], ["Si", 0.125, 0.375, 0.2212], ["Si", 0.375, 0.125, 0.2212], ["Si", 0.125, 0.875, 0.2212], ["Si", 0.375, 0.625, 0.2212], ["Si", 0.625, 0.375, 0.2212], ["Si", 0.875, 0.125, 0.2212], ["Si", 0.625, 0.875, 0.2212], ["Si", 0.875, 0.625, 0.2212], ["Si", 0.0, 0.25, 0.177], ["Si", 0.25, 0.0, 0.177], ["Si", 0.0, 0.75, 0.177], ["Si", 0.25, 0.5, 0.177], ["Si", 0.5, 0.25, 0.177], ["Si", 0.75, 0.0, 0.177], ["Si", 0.5, 0.75, 0.177], ["Si", 0.75, 0.5, 0.177], ["Si", 0.125, 0.125, 0.1327], ["Si", 0.375, 0.375, 0.1327], ["Si", 0.125, 0.625, 0.1327], ["Si", 0.375, 0.875, 0.1327], ["Si", 0.625, 0.125, 0.1327], ["Si", 0.875, 0.375, 0.1327], ["Si", 0.625, 0.625, 0.1327], ["Si", 0.875, 0.875, 0.1327], ["Si", 0.0002, 0.9995, 0.0866], ["Si", 0.2534, 0.2457, 0.0869], ["Si", 0.9996, 0.5013, 0.0883], ["Si", 0.2448, 0.7505, 0.0908], ["Si", 0.4976, 0.0044, 0.0877], ["Si", 0.7555, 0.2454, 0.0882], ["Si", 0.502, 0.4967, 0.0898], ["Si", 0.7516, 0.7511, 0.0875], ["Si", 0.1215, 0.3684, 0.0456], ["Si", 0.3811, 0.1281, 0.0384], ["Si", 0.1278, 0.875, 0.0432], ["Si", 0.359, 0.6098, 0.051], ["Si", 0.6315, 0.3752, 0.0464], ["Si", 0.8775, 0.121, 0.0396], ["Si", 0.6228, 0.8768, 0.0445], ["Si", 0.8801, 0.6321, 0.0417], ["Si", 0.9785, 0.2773, 0.998], ["Si", 0.2741, 0.9736, 0.9988], ["Si", 0.0377, 0.7275, 0.9967], ["Si", 0.2313, 0.4993, 0.0007], ["Si", 0.539, 0.2365, 0.9987], ["Si", 0.7336, 0.0126, 0.9959], ["Si", 0.462, 0.757, 0.0135], ["Si", 0.7692, 0.4833, 0.002], ["O", 0.7928, 0.6707, 0.6338], ["O", 0.1674, 0.5491, 0.5441], ["O", 0.2865, 0.6844, 0.9183], ["O", 0.373, 0.8602, 0.989], ["Tm", 0.4991, 0.0012, 0.6946], ["N", 0.0558, 0.0302, 0.5832], ["Al", 0.4281, 0.198, 0.8405], ["O", 0.2739, 0.305, 0.6928], ["O", 0.6402, 0.1276, 0.9797], ["O", 0.2197, 0.0093, 0.9507], ["N", 0.3441, 0.8421, 0.8494], ["Tm", 0.169, 0.1684, 0.9073], ["O", 0.527, 0.6271, 0.5703], ["O", 0.4725, 0.0605, 0.8105], ["O", 0.0882, 0.3146, 0.5611], ["O", 0.5876, 0.8897, 0.6431], ["O", 0.7809, 0.5658, 0.5488], ["O", 0.9447, 0.4822, 0.4842], ["Tm", 0.4772, 0.7578, 0.5101], ["Tm", 0.5283, 0.0242, 0.5959], ["O", 0.3179, 0.772, 0.5809], ["Tm", 0.179, 0.3732, 0.8196], ["O", 0.5038, 0.5763, 0.8861], ["O", 0.4956, 0.5949, 0.7814], ["O", 0.0109, 0.9446, 0.4947], ["N", 0.3443, 0.0876, 0.7305], ["O", 0.7779, 0.9381, 0.9525], ["N", 0.538, 0.3341, 0.7231], ["O", 0.8705, 0.3785, 0.9894], ["Tm", 0.0902, 0.6887, 0.7859], ["Al", 0.188, 0.7607, 0.7042], ["O", 0.2961, 0.2638, 0.8696], ["Tm", 0.9522, 0.9267, 0.7312], ["O", 0.2632, 0.5083, 0.8607], ["Tm", 0.8744, 0.4665, 0.7612], ["Al", 0.9686, 0.6831, 0.8973], ["O", 0.1209, 0.9181, 0.776], ["Al", 0.4372, 0.6949, 0.7353], ["O", 0.5507, 0.157, 0.649], ["N", 0.609, 0.4077, 0.6344], ["Tm", 0.5097, 0.9465, 0.8701], ["Al", 0.9152, 0.2406, 0.7103], ["O", 0.0287, 0.7379, 0.7186], ["N", 0.838, 0.89, 0.5717], ["Tm", 0.5776, 0.4124, 0.7903], ["O", 0.0254, 0.258, 0.9473], ["Tm", 0.2152, 0.9239, 0.6073], ["N", 0.8654, 0.1584, 0.5046], ["Tm", 0.2027, 0.1097, 0.6852], ["N", 0.0671, 0.4972, 0.7826], ["Tm", 0.6482, 0.2034, 0.905], ["N", 0.2777, 0.7239, 0.7547], ["Al", 0.2052, 0.704, 0.5442], ["O", 0.5437, 0.321, 0.8533], ["Tm", 0.5987, 0.4439, 0.5621], ["O", 0.4646, 0.9126, 0.4688], ["Tm", 0.976, 0.4759, 0.5573], ["O", 0.0758, 0.7738, 0.5716], ["N", 0.6279, 0.107, 0.4644], ["N", 0.812, 0.2672, 0.7618], ["O", 0.0421, 0.274, 0.8606], ["Tm", 0.9777, 0.7347, 0.6376], ["N", 0.0221, 0.5261, 0.9037], ["Tm", 0.265, 0.3814, 0.5458], ["O", 0.7202, 0.5436, 0.9573], ["Al", 0.681, 0.2422, 0.6276], ["O", 0.3703, 0.3888, 0.4623], ["Tm", 0.6756, 0.694, 0.7836], ["Al", 0.1884, 0.545, 0.913], ["O", 0.8243, 0.3521, 0.5866], ["O", 0.8063, 0.7061, 0.8992], ["O", 0.9764, 0.3881, 0.697], ["Tm", 0.7021, 0.7453, 0.9572], ["Tm", 0.8246, 0.4619, 0.6515], ["O", 0.3645, 0.3007, 0.7917], ["Tm", 0.696, 0.7652, 0.6855], ["N", 0.4863, 0.6238, 0.6846], ["O", 0.9067, 0.0014, 0.812], ["N", 0.2773, 0.7528, 0.4947], ["N", 0.7117, 0.0725, 0.8576], ["Al", 0.6827, 0.2331, 0.7189], ["O", 0.5583, 0.8145, 0.9183], ["Al", 0.9902, 0.9001, 0.5507], ["Tm", 0.1944, 0.8568, 0.8995], ["Tm", 0.7503, 0.5499, 0.4829], ["O", 0.0202, 0.7725, 0.9459], ["O", 0.2897, 0.4503, 0.6181], ["N", 0.7384, 0.5246, 0.8125], ["Tm", 0.3876, 0.6258, 0.6231], ["O", 0.4416, 0.3181, 0.5685], ["Tm", 0.0564, 0.1529, 0.5246], ["Al", 0.7811, 0.2477, 0.5451], ["O", 0.4645, 0.1206, 0.8937], ["Al", 0.5846, 0.4861, 0.691], ["O", 0.1715, 0.9037, 0.6751], ["O", 0.576, 0.8902, 0.5498], ["Al", 0.0509, 0.9406, 0.826], ["N", 0.8035, 0.3298, 0.8883], ["O", 0.5135, 0.6642, 0.9754], ["O", 0.2018, 0.6579, 0.6606], ["Tm", 0.8588, 0.2006, 0.8308], ["O", 0.782, 0.8369, 0.7496], ["N", 0.2669, 0.4414, 0.9518], ["Tm", 0.3721, 0.6518, 0.8323], ["O", 0.1338, 0.614, 0.992], ["N", 0.7191, 0.7622, 0.4909], ["O", 0.3358, 0.065, 0.628], ["Al", 0.4507, 0.6927, 0.923], ["Al", 0.3843, 0.2541, 0.7365], ["O", 0.129, 0.0237, 0.8658], ["O", 0.5201, 0.3113, 0.9537], ["O", 0.9994, 0.5353, 0.6253], ["Tm", 0.8685, 0.0375, 0.62], ["Tm", 0.7072, 0.7368, 0.5732], ["O", 0.1144, 0.6248, 0.4485], ["Tm", 0.41, 0.3974, 0.9048], ["O", 0.0133, 0.1132, 0.7088], ["N", 0.5191, 0.845, 0.7457], ["N", 0.0284, 0.7899, 0.8545], ["Tm", 0.3319, 0.929, 0.7799], ["O", 0.2187, 0.2309, 0.491], ["O", 0.8766, 0.8909, 0.6673], ["N", 0.7918, 0.2297, 0.6707], ["O", 0.6436, 0.0807, 0.7281], ["N", 0.6926, 0.3456, 0.5042], ["Tm", 0.6587, 0.9833, 0.7853], ["Tm", 0.8107, 0.9033, 0.8704], ["Tm", 0.7224, 0.514, 0.8821], ["Tm", 0.7312, 0.9836, 0.5184], ["O", 0.5375, 0.5607, 0.483], ["N", 0.702, 0.1307, 0.5801], ["Tm", 0.148, 0.4667, 0.6683], ["Al", 0.9625, 0.3664, 0.9024], ["O", 0.6618, 0.8314, 0.8335], ["Tm", 0.4226, 0.306, 0.6382], ["N", 0.7325, 0.5513, 0.7139]]}, "definitions": "The barrier for holes is the channel's valence edge less the insulator's, and that for electrons is the insulator's conduction edge less the channel's. By our own rule, the glass's valence edge passes over one filled level for every 20 anions, which in oxides usually puts it 0.2 to 0.7 eV under the highest, and with nitrogen can put it further. Its conduction edge passes over up to as many empty levels that are spread over fewer than ten atoms.", "run_times": ["r²SCAN and HSE06 on the channel's crystal in our DFT code (8 atoms): 26 s on 16 vCPUs (Intel Xeon).", "melt, quench and vibrations of the glass with PET-MAD, 6 runs (106 atoms): 1,789 to 2,173 s each on 4 vCPUs (AMD EPYC).", "r²SCAN relaxation of the glass in our DFT code, 6 runs (106 atoms): 152 to 330 s each on 16 vCPUs (AMD EPYC, Intel Xeon).", "levels of the glass in our DFT code, once with HSE06 and twice with dielectric-dependent PBE0, 6 runs (106 atoms): 190 to 588 s each on 16 vCPUs (AMD EPYC, Intel Xeon).", "melt and quench of the insulator on the channel with PET-MAD, 10 runs (224 atoms): 635 to 2,392 s each on 16 vCPUs (AMD EPYC, Intel Xeon).", "r²SCAN relaxation of the stack in our DFT code, 10 runs (224 atoms): 173 to 443 s each on 16 vCPUs (AMD EPYC, Intel Xeon)."]}